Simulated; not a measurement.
{"step": "Ru(Me-amd)2(CO)* → Ru(Me-amd)2* + CO*", "abbreviations": {"Me-amd": "N,N'-dimethylacetamidinate, C4H9N2"}, "face": "CsCl-type RuSi(110)", "about": "Part of a network of reactions for the thermal atomic layer deposition of RuSi on itself. The slab was cut from the crystal at rev-vdW-DF2's lattice (a = 2.931 Å), and is 6.3 Å thick, with its lowest 50% of atoms held and Ru and Si outermost. In rev-vdW-DF2 it had the lowest surface energy of 8 endings of 5 low-index faces that aren't polar, each in its smallest cell, at chemical potentials midway between those of the film's equilibria with its two neighbouring solids. In rev-vdW-DF2's tests of this slab with Cl, CO and an adatom, a finer k-mesh than the energies' moved an energy of adsorption by up to 0.03 eV (1.5%), a wider cell (where the site was the same) by 0.02 eV (1.1%), and more held layers by 0.04 eV (2.2%), where the percentages are of those energies' mean size. The film is taken to be this form of the crystal, though it may grow in another, or be amorphous.", "method": "Plane-wave PAW DFT in our DFT code. rev-vdW-DF2 made the structures and vibrations, from starts that learned potentials proposed, and r²SCAN+rVV10, optB88-vdW and RPBE are single points on those structures. optB88-vdW is close kin to rev-vdW-DF2, so their agreement shows little, and RPBE has no dispersion, so it binds large fragments too weakly. A star marks what is adsorbed. Each fragment is alone in its cell on a clean face, where a film that grows is crowded and rough. Energies are electronic, with no zero-point energy unless they say so. The slab is Ru56Si56, with its lowest 56 atoms held, in a cell of 1.70 nm² by 25 Å, with a dipole correction. Its k-mesh is 2×2 shifted for structures and 3×3 for energies, which are extrapolated from a Gaussian smearing of 0.2 eV. Each energy had a search for lower electronic states. rev-vdW-DF2's also tested for a magnet, and the other methods have spin only where it found one. Wavenumbers are with the slab held still, so by the reduced mass the stretch of a bond to one of its atoms is too low, by up to about half where that atom is much the lighter. Reactants and products are each at their lowest found, and apart, from runs that aren't among those timed here. Atoms count as bonded within 1.22 times the sum of their covalent radii plus 0.1 Å, and hollows of different stacking aren't told apart.", "search": "The learned potential PET-MAD began 18 scans and 40 guesses with the bonds half made, and refined the lowest, which it also tried at 24 other places. Another learned potential climbed from 32 copies of the lowest tops. DFT tried 2 of the lowest paths, and a lower one may exist. Moves between sites and conformers are taken to be faster than the step. One calculator jumped between all these structures, which is the likely cause of any warning on its trajectory's energy.", "known_errors": ["Against 15 barriers of small molecules on Ru, Rh, Ir and NiAl, derived from measurements (three are those of functionals that match molecular beams, one of them RPBE), the mean absolute error was 0.41 eV (46% of the mean size) in rev-vdW-DF2, 0.50 (55%) in r²SCAN+rVV10, 0.35 (39%) in optB88-vdW and 0.16 (18%) in RPBE. On average rev-vdW-DF2 put the 7 from the gas 0.56 eV (77%) too low, the 5 splittings on the surface 0.29 eV (31%) too low and the 3 recombinations 0.28 eV (22%) too high. In rev-vdW-DF2, 29 differences between them of over 0.2 eV (0.87 on average) were 58% off, and 86% had the right sign. So rev-vdW-DF2 missed our pass mark (0.2 eV and 25%, with differences under 50% off and 85% right in sign). RPBE met it. Trends between faces are barely tested. No measured case had a halogen, a precursor or a large ligand, or was on Mo or a silicide.", "In all 26 whole reactions that were checked against tabulated enthalpies (of metal halides, carbonyls and RuO₄), all four methods put the way from the gaseous precursor to the film too far uphill, by a mean 1.6 to 1.9 eV a molecule (47% to 57% of the mean size). Their spread doesn't show this error, and how it's shared among the steps is unknown.", "A random 162 steps were searched again on PET-MAD alone, about three times as hard and from another seed. In rev-vdW-DF2 its top was over 0.1 eV lower (about 14% of a typical barrier) in 24, and that much higher in 11. Only 10 of the lower ones were converged saddles that lead to the products, and those were at most 0.5 eV lower.", "As a test of the program alone, VASP made r²SCAN+rVV10 single points on the same structures for 1099 steps of smaller fragments without spin. Its barriers differed from our DFT code's by a mean 0.004 eV (0.6% of their mean size), and by at most 0.03."], "outcome": "The top is a saddle that was converged on DFT's forces, with a negative curvature along its mode. DFT relaxations from its two sides gave the structures before and after it. Those could stop at 0.05 eV/Å, so either may be a shelf and no true minimum.", "top_above_the_reactants_eV": {"rev-vdW-DF2": 1.2, "r²SCAN+rVV10": 1.33, "optB88-vdW": 1.23, "RPBE": 1.29, "range": "0.13 eV, 10% of their mean size (0.13 eV without RPBE)"}, "reaction_energy_eV": {"rev-vdW-DF2": -0.24, "r²SCAN+rVV10": -0.28, "optB88-vdW": -0.22, "RPBE": -0.33, "range": "0.11 eV, 41% of their mean size (0.06 eV without RPBE)", "signs": "agree"}, "rates": {"about": "By transition-state theory, at kT/h over the highest in free energy of the top and the two sides, with no tunnelling, diffusion or count of equivalent paths. Where two fragments meet, a constant is per site, and is to be multiplied by both coverages. The adsorbate's atoms vibrate harmonically on a rigid slab, with imaginary modes and those under 50 cm⁻¹ raised to that, which understates the entropy of what is loosely bound.", "°C": [200, 300, 400], "forward": {"rev-vdW-DF2_zero_point_change_to_the_top_eV": -0.07, "rev-vdW-DF2_prefactor_over_the_top_at_300_°C_per_s": "1.5e+13", "log10_rate_constant_per_s": {"rev-vdW-DF2": [1.0, 3.2, 4.8], "r²SCAN+rVV10": [-0.3, 2.1, 3.8], "optB88-vdW": [0.7, 3.0, 4.5], "RPBE": [0.1, 2.4, 4.1], "range": [1.3, 1.1, 1.0], "range_without_RPBE": [1.3, 1.1, 1.0]}}, "backward": {"rev-vdW-DF2_zero_point_change_to_the_top_eV": -0.03, "rev-vdW-DF2_prefactor_over_the_top_at_300_°C_per_s": "1.5e+12", "log10_rate_constant_per_s": {"rev-vdW-DF2": [-2.9, -0.3, 1.6], "r²SCAN+rVV10": [-4.6, -1.7, 0.4], "optB88-vdW": [-3.0, -0.3, 1.5], "RPBE": [-4.8, -1.8, 0.3], "range": [1.9, 1.5, 1.3], "range_without_RPBE": [1.7, 1.4, 1.2]}}}, "in_rev-vdW-DF2": {"apart": {"Ru(Me-amd)2(CO)*": "Ru to 2 Ru and 2 Si; N to 1 Ru (×4)", "Ru(Me-amd)2*": "Ru to 2 Ru and 2 Si; N to 1 Ru (×4)", "CO*": "C to 1 Ru"}, "along_the_path": {"before": {"eV_against_the_top_on_the_structures_mesh": -1.2, "parting_Ru1–C32_Å": 1.87, "bonded": "Ru to 2 Ru and 2 Si; N to 1 Ru (×4)"}, "top": {"eV_against_the_top_on_the_structures_mesh": 0.0, "parting_Ru1–C32_Å": 2.03, "bonded": "Ru to 2 Ru and 2 Si; N to 1 Ru (×4)"}, "after": {"eV_against_the_top_on_the_structures_mesh": -1.2, "parting_Ru1–C32_Å": 3.85, "bonded": "Ru to 2 Ru and 2 Si; N to 1 Ru (×4); C to 1 Ru"}}, "at_the_top": {"bonds_to_the_slab_Å": {"Ru1–Si(s)": [2.29, 2.48], "Ru1–Ru(s)": [2.73, 2.83], "N6–Ru(s)": [2.18], "N12–Ru(s)": [2.19], "N21–Ru(s)": [2.19], "N27–Ru(s)": [2.14]}, "own_bonds_Å": {"C2–N6": 1.47, "N6–C7": 1.32, "C7–C8": 1.51, "Ru1–N12": 2.14, "C7–N12": 1.4, "N12–C13": 1.48, "Ru1–N21": 2.11, "C17–N21": 1.49, "N21–C22": 1.41, "C22–C23": 1.51, "C22–N27": 1.31, "N27–C28": 1.47, "Ru1–C32": 2.03, "C32–O33": 1.18}, "bader_charge_e": -1.07, "bader_charges_e": {"Ru1": 0.04, "C2": 0.31, "N6": -1.08, "C7": 0.92, "C8": 0.02, "N12": -1.02, "C13": 0.3, "C17": 0.29, "N21": -1.0, "C22": 0.93, "C23": 0.02, "N27": -1.09, "C28": 0.31, "C32": 0.74, "O33": -1.1}, "work_function_eV": {"clean": 5.13, "with_it": 3.77}, "d_band_centre_of_the_bonded_atoms_when_clean_eV": -1.32, "largest_move_of_a_slab_atom_Å": 0.26, "wavenumbers_cm-1": "390i 59 68 92 99 106 112 113 127 130 149 153 157 174 179 182 197 221 223 238 250 260 270 278 283 291 301 355 370 378 396 404 455 472 514 539 543 553 613 619 791 794 949 952 987 990 999 1002 1063 1065 1075 1081 1084 1087 1096 1098 1121 1124 1241 1250 1343 1347 1366 1376 1392 1394 1402 1407 1411 1415 1427 1429 1431 1433 1442 1447 1459 1468 1491 1515 1766 2896 2902 2905 2918 2938 2944 2966 2971 2982 2993 2995 3003 3018 3018 3030 3033 3053 3063", "structure_Å": "Ru1 0.00 0.00 1.65; C2 -1.88 -4.20 2.94; H3 -2.50 -4.81 2.28; H4 -1.36 -4.87 3.64; H5 -2.57 -3.55 3.52; N6 -0.94 -3.41 2.14; C7 -0.08 -2.66 2.79; C8 -0.06 -2.66 4.30; H9 0.35 -1.72 4.69; H10 0.56 -3.49 4.68; H11 -1.06 -2.79 4.71; N12 0.90 -1.88 2.15; C13 2.18 -1.76 2.89; H14 2.05 -1.26 3.87; H15 2.63 -2.75 3.04; H16 2.86 -1.14 2.30; C17 -1.48 2.47 2.93; H18 -0.76 3.13 2.43; H19 -1.11 2.28 3.94; H20 -2.45 3.01 2.99; N21 -1.65 1.24 2.12; C22 -2.58 0.37 2.74; C23 -2.44 0.18 4.23; H24 -1.43 0.41 4.56; H25 -3.14 0.83 4.79; H26 -2.67 -0.86 4.51; N27 -3.54 -0.21 2.07; C28 -4.50 -1.02 2.84; H29 -5.39 -1.20 2.23; H30 -4.80 -0.52 3.77; H31 -4.07 -2.01 3.09; C32 1.19 1.58 2.09; O33 1.75 1.99 3.05; Si(s) -1.37 -1.10 -0.10; Si(s) 1.30 0.57 -0.15; Ru(s) 1.13 -1.99 -0.02; Ru(s) -1.51 1.51 -0.05; Ru(s) -1.26 -3.60 -0.01; Ru(s) -3.73 -0.29 -0.06"}}, "notes": ["Whatever has over nine atoms other than H is in a wider cell than the rest. Each energy is taken against its own cell's clean slab."], "run_times": ["a search for a fragment's poses with the learned potential PET-MAD (145 atoms): 1,674 s on 16 vCPUs (Intel Xeon).", "a search for a step's saddles with the learned potential PET-MAD (145 atoms): 1,836 s on 16 vCPUs (AMD EPYC).", "rev-vdW-DF2 search for a saddle and its ends in our DFT code, with the learned potential PET-MAD choosing the steps, 2 runs (145 atoms): 1,634 to 3,011 s each on 16 vCPUs (Intel Xeon).", "rev-vdW-DF2 relaxation of a slab in our DFT code (112 atoms): 51 s on 16 vCPUs (AMD EPYC).", "rev-vdW-DF2 single point on a slab in our DFT code, with a search for lower electronic states, 3 runs (112 to 145 atoms): 32 to 549 s each on 16 vCPUs (AMD EPYC).", "r²SCAN+rVV10 single point on a slab in our DFT code, with a search for lower electronic states, 2 runs (112 to 145 atoms): 232 to 263 s each on 16 vCPUs (AMD EPYC).", "optB88-vdW single point on a slab in our DFT code, with a search for lower electronic states, 2 runs (112 to 145 atoms): 64 to 103 s each on 16 vCPUs (AMD EPYC).", "RPBE single point on a slab in our DFT code, with a search for lower electronic states, 2 runs (112 to 145 atoms): 51 to 144 s each on 16 vCPUs (AMD EPYC).", "searches for saddles and their ends with a learned potential, and not DFT (145 atoms): 41 s on one shared H100.", "rev-vdW-DF2 force constants of an adsorbate by finite differences in our DFT code, 6 runs (145 atoms): 999 to 3,001 s each on 16 vCPUs (AMD EPYC, Intel Xeon)."]}